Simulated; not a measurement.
{"formula": "MnGaGe", "space_group": "I4/mmm", "property": "relaxed structure and formation energy", "method": {"name": "r²SCAN", "program": "dft", "known_error": "On magnetic metals in our tests, it missed measured formation enthalpies by 0.08 eV per atom and volumes by 2% on average. Its competing phases and elements may have used one too. Put on one zero, their energies agreed within 0.13 meV per atom in nine of ten, but about one magnetic run in fifty ended in another state."}, "notes": ["A learned potential took the relaxation's first steps, and DFT finished it. No distortion of lower symmetry was looked for, except any that an order of spins or orbitals brings, so the crystal may be unstable against one.", "The hull is built from a list of measured and predicted phases of these elements, in the same method. Most of those were relaxed by a learned potential and then loosely by DFT, which in a few left the potential's cell as it was.", "In our tests the cohesive energies of 22 transition metals missed by 0.4 eV per atom on average, and a compound carries its elements' errors in proportion.", "The states at the Fermi level are averaged over about 0.1 eV.", "r²SCAN can give a metal moments that are too large, or that the real one lacks, and can choose the wrong order.", "r²SCAN's large moments on Mn made several metals' volumes over 5% too large in our tests."], "caution": "Some of these results are doubtful; see the notes after them.", "values": {"formation_energy_eV_per_atom": -0.106, "energy_above_hull_meV_per_atom": 51, "cohesive_energy_eV_per_atom": 3.42, "band_gap_eV": 0.0, "states_at_fermi_level_per_eV_per_atom": 0.53, "unenhanced_sommerfeld_coefficient_mJ_per_K2_per_mol_of_atoms": 1.26, "density_g_per_cm3": 6.9, "volume_Å3_per_atom": 15.83, "magnetic_order": "ferromagnetic", "kind_of_order_is_decided_in_this_method": false, "net_moment_μB_per_formula_unit": 3.05, "dimensions_of_bonding": 3, "is_polar": false, "nearest_neighbours_Å": {"Ga–Ge": 2.49, "Mn–Ge": 2.62}, "neighbours": {"Mn": "4 Ge at 2.62 Å, 4 Ga at 2.65 Å and 4 Mn at 2.84 Å [cuboctahedron]", "Ga": "5 Ge (1 at 2.49 and 4 at 2.84 Å) and 4 Mn at 2.65 Å", "Ge": "5 Ga (1 at 2.49 and 4 at 2.84 Å) and 4 Mn at 2.62 Å"}, "shortest_distances_of_other_pairs_Å": {"Ge–Ge": 3.35, "Ga–Ga": 3.45}, "lowest_mixture_of_other_formulas": [{"formula": "MnGa", "space_group": "P4/mmm", "share_of_atoms": 0.667, "formation_energy_eV_per_atom": -0.236, "structure_is_from": "the Materials Project"}, {"formula": "Ge", "share_of_atoms": 0.333}], "energy_above_that_mixture_meV_per_atom": 51}, "measured": ["Measured on MnGaGe (P4/nmm): saturation moment per atom 0.5533 μB (4.2 K, saturation magnetization).", "Measured on MnGaGe (Cu2Sb type, P4/nmm): saturation moment per atom 0.553 μB."], "structure": {"cell": {"a": 4.016, "c": 11.774}, "sites": [["Mn", "4c", 0, 0.5, 0], ["Ga", "4e", 0, 0, 0.1464], ["Ge", "4e", 0, 0, 0.3577]], "relaxed_in": "r²SCAN", "before_relaxation": {"source": "a calculated one from the Alexandria database", "space_group": "I4/mmm", "cell": {"a": 3.94, "c": 11.754}, "sites": [["Mn", "4c", 0, 0.5, 0], ["Ga", "4e", 0, 0, 0.1455], ["Ge", "4e", 0, 0, 0.3588]]}}, "notes_on_the_results": {"notes": ["The formation energy is relative to antiferromagnetic δ-Mn (lower in r²SCAN than its usual form), α-Ga and diamond Ge.", "Another structure of this formula, one from the Materials Project in space group P4/nmm, lies 10 meV per atom below the crystal. That structure has a formation energy of −0.116 eV per atom and 16.2 Å³ per atom, and is listed with 6 atoms in its primitive cell. On its own mesh of k-points, that structure's gap is zero in r²SCAN. The Materials Project or the COD lists a sample in that space group.", "The magnetic order is undecided, since the lowest states are too close to rank with confidence."]}, "run_times": {"relaxation_and_ground_state": ["The learned potential PET-OMat, first guess at the structure, which DFT may not use (6 atoms): 11 s on 4 vCPUs (AMD EPYC).", "r²SCAN single point, 6 runs (spin-polarised): from 7 s (6 atoms, 100 k-points) to 24 s (6 atoms, 972 k-points) on 4 vCPUs (AMD EPYC), summing to 83 s.", "r²SCAN single point, 8 runs (spin-polarised): from 9 s (12 atoms, 256 k-points, light settings) to 22 s (24 atoms, 128 k-points, light settings) on 16 vCPUs (AMD EPYC), summing to 1.9 min.", "r²SCAN relaxation, 5 runs (spin-polarised): from 12 s (6 atoms, 400 k-points, 7 steps) to 20 s (12 atoms, 486 k-points, 5 steps) on 16 vCPUs (AMD EPYC), summing to 81 s.", "r²SCAN single point with band energies (6 atoms, 972 k-points, bands at 187 k-points, spin-polarised): 16 s on 16 vCPUs (AMD EPYC).", "Together these used 63 vCPU-minutes."]}}